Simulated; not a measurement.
{"formula": "Fe2GeS4", "space_group": "Pnma", "property": "relaxed structure and formation energy", "method": {"name": "r²SCAN", "program": "dft", "known_error": "On compounds other than oxides and halides in our tests, it missed measured formation enthalpies by 0.06 eV per atom and volumes by 1.6% on average. Its competing phases and elements may have used any of our builds. Put on one zero, their energies agreed within 0.13 meV per atom in nine of ten, but about one magnetic run in fifty ended in another state."}, "notes": ["The hull is built from a list of measured and predicted phases of these elements, in the same method. Most of those were relaxed by a learned potential and then loosely by DFT, which in a few left the potential's cell as it was.", "In our tests the cohesive energies of 22 transition metals missed by 0.4 eV per atom on average, and a compound carries its elements' errors in proportion.", "A label such as Fe1 counts that element's sites, in the structure's order.", "A real form can lie above another if it is made at high pressure or temperature. DFT can also misrank two forms, as r²SCAN puts rutile above anatase, and hcp Co above bcc.", "r²SCAN's large moments can open a gap in a chalcogenide or pnictide of Fe, Co or Ni that is really a metal, as FeSe is, though a real gap may also be over twice as wide.", "r²SCAN can choose the wrong magnetic order, or give one to a crystal that really has none."], "values": {"formation_energy_eV_per_atom": -0.455, "energy_above_hull_meV_per_atom": 42, "cohesive_energy_eV_per_atom": 4.03, "band_gap_eV": 0.33, "gap_is_direct": false, "least_direct_gap_eV": 0.41, "density_g_per_cm3": 3.96, "volume_Å3_per_atom": 18.71, "magnetic_order": "antiferromagnetic", "kind_of_order_is_decided_in_this_method": true, "net_moment_μB_per_formula_unit": 0.0, "dimensions_of_bonding": 3, "is_polar": false, "nearest_neighbours_Å": {"Ge–S": 2.22, "Fe–S": 2.4}, "neighbours": {"Fe1": "6 S (2 at 2.45, 2 at 2.52 and 2 at 2.53 Å) [FeS₆ octahedron, angles 84 to 96°]", "Fe2": "6 S at 2.40 to 2.67 Å [FeS₆ octahedron, uneven bonds, angles 80 to 97°]", "Ge": "4 S (1 at 2.22, 2 at 2.24 and 1 at 2.25 Å) [GeS₄ tetrahedron, angles 101 to 117°]", "S1": "1 Ge at 2.25 Å and 3 Fe (1 at 2.40 and 2 at 2.52 Å)", "S2": "1 Ge at 2.22 Å and 3 Fe (2 at 2.45 and 1 at 2.51 Å)", "S3": "1 Ge at 2.24 Å and 3 Fe (1 at 2.44, 1 at 2.53 and 1 at 2.67 Å)"}, "shortest_distances_of_other_pairs_Å": {"Fe–Ge": 3.25, "Fe–Fe": 3.58}, "lowest_mixture_of_other_formulas": [{"formula": "Fe4S5", "space_group": "P4/n", "share_of_atoms": 0.643, "formation_energy_eV_per_atom": -0.563, "structure_is_from": "Alexandria"}, {"formula": "GeS2", "space_group": "P2_1/c", "share_of_atoms": 0.321, "formation_energy_eV_per_atom": -0.402, "structure_is_from": "the Materials Project"}, {"formula": "Ge", "share_of_atoms": 0.036}], "energy_above_that_mixture_meV_per_atom": 36}, "measured": ["The calculation began from the structure of COD 1008007 (doi:10.1107/S056774087600633X).", "Measured: band gap 1.36 eV (direct)."], "structure": {"cell": {"a": 12.36, "b": 7.164, "c": 5.915}, "sites": [["Fe", "4a", 0, 0, 0], ["Fe", "4c", 0.2274, 0.25, 0.4912], ["Ge", "4c", 0.4119, 0.25, 0.9199], ["S", "4c", 0.0756, 0.25, 0.7444], ["S", "4c", 0.4072, 0.25, 0.2948], ["S", "8d", 0.1664, 0.5061, 0.2498]], "relaxed_in": "r²SCAN", "before_relaxation": {"source": "a measured one from the Crystallography Open Database", "space_group": "Pnma", "cell": {"a": 12.467, "b": 7.213, "c": 5.902}, "sites": [["Fe", "4a", 0, 0, 0], ["Fe", "4c", 0.2294, 0.25, 0.4933], ["Ge", "4c", 0.411, 0.25, 0.9168], ["S", "4c", 0.0729, 0.25, 0.7441], ["S", "4c", 0.4076, 0.25, 0.2887], ["S", "8d", 0.1675, 0.5099, 0.248]]}}, "notes_on_the_results": {"notes": ["DFT reaches this structure both by itself and after a learned potential has taken the relaxation's first steps. No distortion of lower symmetry was looked for, except any that an order of spins or orbitals brings, so the crystal may be unstable against one.", "Through its 6 S, Fe1 shares edges with 4 Fe and 2 Ge, and corners with 4 Fe (Fe–S–Fe 125 to 132°) and 2 Ge. Through its 6 S, Fe2 shares edges with 2 Fe and 1 Ge, and corners with 8 Fe (Fe–S–Fe 125 to 132°) and 4 Ge. Through its 4 S, Ge shares edges with 3 Fe, and corners with 6 Fe.", "The formation energy is relative to ferromagnetic bcc Fe, diamond Ge and orthorhombic S₈.", "The crystal lies 42 meV per atom above another structure of this formula, one from our own calculations in space group P-42m. That structure has a formation energy of −0.497 eV per atom and 20.5 Å³ per atom, and is listed with 7 atoms in its primitive cell. On its own mesh of k-points, that structure's gap is 0.4 eV in r²SCAN (a full calculation may find another magnetic order, and a gap that differs by about 1 eV).", "The band gap is indirect, from a point near k = (0.01, 0.22, 0.5) to Γ. The least direct gap lies at Γ. Here k is in the reciprocal axes of the conventional cell."]}, "run_times": {"relaxation_and_ground_state": ["The learned potential PET-OMat, first guess at the structure, which DFT may not use (28 atoms): 10 s on 4 vCPUs (AMD EPYC).", "r²SCAN single point, 4 runs (28 atoms): from 17 s (48 k-points, light settings) to 62 s (16 k-points, spin-polarised) on 4 vCPUs (AMD EPYC), summing to 2.5 min.", "r²SCAN single point, 61 runs (spin-polarised): from 18 s to 1.7 min (both of those: 28 atoms, 40 k-points, light settings) on 16 vCPUs, summing to 41 min.", "r²SCAN relaxation, 10 runs (28 atoms): from 16 s (48 k-points, 6 steps) to 2.0 min (108 k-points, spin-polarised, 9 steps) on 16 vCPUs (AMD EPYC), summing to 9.2 min.", "r²SCAN single point with band energies, 3 runs (28 atoms, 80 k-points, spin-polarised): from 42 s (bands at 38 k-points) to 57 s (bands at 95 k-points) on 16 vCPUs (AMD EPYC), summing to 2.5 min.", "Together these used 14 vCPU-hours."]}}